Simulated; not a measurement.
{"formula": "ScB4", "space_group": "P4/mbm", "property": "relaxed structure and formation energy", "method": {"name": "r²SCAN", "program": "dft", "known_error": "On alloys and other crystals with few anions or none in our tests, it missed measured formation enthalpies by 0.05 eV per atom and volumes by 1.5% on average. Its competing phases and elements may have used one too. Put on one zero, their energies agreed within 0.13 meV per atom in nine of ten, but about one magnetic run in fifty ended in another state."}, "notes": ["A learned potential took the relaxation's first steps, and DFT finished it. No distortion of lower symmetry was looked for, except any that an order of spins or orbitals brings, so the crystal may be unstable against one.", "The hull is built from a list of measured and predicted phases of these elements, in the same method. Most of those were relaxed by a learned potential and then loosely by DFT, which in a few left the potential's cell as it was.", "In our tests the cohesive energies of 22 transition metals missed by 0.4 eV per atom on average, and a compound carries its elements' errors in proportion.", "The states at the Fermi level are averaged over about 0.1 eV.", "A label such as B1 counts that element's sites, in the structure's order.", "Our list of phases has no other structure of this formula, so none was compared."], "values": {"formation_energy_eV_per_atom": -0.527, "energy_above_hull_meV_per_atom": 24, "cohesive_energy_eV_per_atom": 6.29, "band_gap_eV": 0.0, "states_at_fermi_level_per_eV_per_atom": 0.11, "unenhanced_sommerfeld_coefficient_mJ_per_K2_per_mol_of_atoms": 0.26, "density_g_per_cm3": 3.12, "volume_Å3_per_atom": 9.38, "magnetic_order": "none", "dimensions_of_bonding": 3, "is_polar": false, "nearest_neighbours_Å": {"B–B": 1.58, "Sc–B": 2.66}, "neighbours": {"Sc": "18 B at 2.66 to 3.02 Å and 5 Sc (1 at 3.51 and 4 at 3.60 Å)", "B1": "5 B (1 at 1.58 and 4 at 1.72 Å) and 4 Sc at 2.67 Å", "B2": "3 B (2 at 1.67 and 1 at 1.68 Å) and 6 Sc (4 at 2.76 and 2 at 3.02 Å)", "B3": "5 B (1 at 1.67, 2 at 1.72 and 2 at 1.79 Å) and 4 Sc (2 at 2.66 and 2 at 2.77 Å)"}, "lowest_mixture_of_other_formulas": [{"formula": "ScB12", "space_group": "Fm-3m", "share_of_atoms": 0.52, "formation_energy_eV_per_atom": -0.227, "structure_is_from": "the Materials Project"}, {"formula": "ScB2", "space_group": "P6/mmm", "share_of_atoms": 0.48, "formation_energy_eV_per_atom": -0.903, "structure_is_from": "the Materials Project"}], "energy_above_that_mixture_meV_per_atom": 24}, "structure": {"cell": {"a": 6.933, "c": 3.905}, "sites": [["Sc", "4g", 0.1791, 0.6791, 0], ["B", "4e", 0, 0, 0.2021], ["B", "4h", 0.4142, 0.9142, 0.5], ["B", "8j", 0.0378, 0.1783, 0.5]], "relaxed_in": "r²SCAN", "before_relaxation": {"source": "a calculated one from the Alexandria database", "space_group": "P4/mbm", "cell": {"a": 6.949, "c": 3.913}, "sites": [["Sc", "4g", 0.1779, 0.6779, 0], ["B", "4e", 0, 0, 0.2023], ["B", "4h", 0.4144, 0.9144, 0.5], ["B", "8j", 0.038, 0.1786, 0.5]]}}, "notes_on_the_results": {"notes": ["The formation energy is relative to hcp Sc (ferromagnetic in r²SCAN, unlike the real metal; the moments lower it by about 40 meV per atom) and α-rhombohedral B.", "The relaxed crystal is itself among the listed phases, one built by analogy with a form of LuB₄.", "No moments survive from a start with parallel spins.", "Its electrons could fill whole bands, but these overlap the next by at least 0.83 eV."]}, "run_times": {"relaxation_and_ground_state": ["The learned potential PET-MAD, first guess at the structure, which DFT may not use (20 atoms): 12 s on 4 vCPUs (AMD EPYC).", "r²SCAN single point, 3 runs (20 atoms): from 8 s (225 k-points, light settings) to 16 s (450 k-points) on 4 vCPUs (AMD EPYC), summing to 35 s.", "r²SCAN single point (20 atoms, 225 k-points, spin-polarised, light settings): 6 s on 16 vCPUs (AMD EPYC).", "r²SCAN relaxation (20 atoms, 192 k-points, 6 steps): 9 s on 16 vCPUs (AMD EPYC).", "r²SCAN single point with band energies (20 atoms, 224 k-points, bands at 138 k-points): 11 s on 16 vCPUs (AMD EPYC).", "Together these used 10 vCPU-minutes."]}}